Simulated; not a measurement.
{"formula": "V2Cr2C3", "space_group": "C2/m", "property": "magnetic ground state among collinear orders", "method": {"name": "r²SCAN", "program": "dft", "known_error": "On metals of V to Ni other than oxides and halides in our tests, it told rightly whether a magnet has a net moment or is an antiferromagnet in 82 of 96, made strong magnets' net moments 14% too large on average, and gave moments to 13 of 22 that have no magnetic order. Its competing phases and elements may have used one too. Put on one zero, their energies agreed within 0.13 meV per atom in nine of ten, but about one magnetic run in fifty ended in another state."}, "notes": ["The moments are spins alone, and a site's is that within a sphere whose radius is about 0.4 of its atom's shortest bond.", "A label such as C2 counts that element's sites, in the structure's order.", "r²SCAN puts the magnetic metals Cr, Fe and Co too low in energy beside many of their compounds, so one that has been made can seem unstable, most of all where that element is among its competing phases.", "r²SCAN can give a metal moments that are too large, or that the real one lacks, and can choose the wrong order."], "caution": "Some of these results are doubtful; see the notes after them.", "structure": {"cell": {"a": 9.63, "b": 2.913, "c": 5.001, "beta": 101.41}, "sites": [["V", "4i", 0.3754, 0, 0.1123], ["Cr", "4i", 0.1389, 0, 0.3634], ["C", "2a", 0, 0, 0], ["C", "4i", 0.2479, 0, 0.7474]], "relaxed_in": "r²SCAN", "starting_structure": "a calculated one from the Alexandria database"}, "values": {"magnetic_order": "antiferromagnetic", "kind_of_order_is_decided_in_this_method": true, "net_moment_μB_per_formula_unit": 0.0, "site_moments_μB": {"V": [0.11, -0.11], "Cr": [1.39, -1.39], "C2": [0.04, -0.04]}, "list_of_orders": [{"order": "the ground state's order (spins opposed in all of the Cr–Cr pairs at 2.66 Å, all at 3.37 Å and all at 4.02 Å)", "energy_meV_per_magnetic_atom": -31}, {"order": "spins opposed in half of the Cr–Cr pairs at 2.66 Å, all at 3.37 Å and none at 4.02 Å", "energy_meV_per_magnetic_atom": -18.8}, {"order": "spins opposed in all of the Cr–Cr pairs at 2.66 Å, all at 3.37 Å and none at 4.02 Å", "energy_meV_per_magnetic_atom": -15.8}, {"order": "spins opposed in none of the Cr–Cr pairs at 2.66 Å, all at 3.37 Å and all at 4.02 Å", "energy_meV_per_magnetic_atom": -13.8}, {"order": "parallel spins", "energy_meV_per_magnetic_atom": 0}]}, "ground_state": {"method": "r²SCAN", "program": "dft", "energy_above_hull_meV_per_atom": 37}, "notes_on_the_results": {"notes": ["By their coarse meshes of k-points, the list's energies can be several meV off.", "Spins are opposed in all of the Cr–Cr pairs at 2.72 Å and in none at 2.91 Å. The spins form alternating (100) layers, 2.1 to 2.6 Å apart.", "This is the lowest state found from 19 collinear starts. The list's distances and energies, per Cr, are from rougher runs with fewer k-points, on the structure relaxed from parallel spins. With the two compared states relaxed and with the full k-points, this state lies 46 meV per Cr below parallel spins. The list leaves out further states, from −11.8 up."]}}